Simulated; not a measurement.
{"formula": "SrAl2O(BO3)2", "space_group": "R-3c", "property": "vacancy", "of": {"defect": "B vacancy", "charge": 0}, "method": {"name": "r²SCAN supercell, relaxed in a fixed cell", "program": "dft", "known_error": "In 25 pure metals the vacancy's energy was 0.3 eV from the measured one on average and up to 1.1 eV off, and five vacancies other than O's in compounds with a gap were 0.2 to 1.1 eV too low; no alloy or metallic compound was checked, and of magnetic compounds only two oxides, whose O vacancies were 0.3 and 0.9 eV too high."}, "notes": ["It is in a supercell of 96 atoms that repeats every 9.8 Å.", "In the compound the chemical potential of B is at most its element's, and wherever it is lower, the vacancy costs less by as much.", "Only the neutral defect was calculated, though in a crystal with a gap a charged one may cost less.", "The remaining notes are on the crystal's structure and ground state.", "The gap in r²SCAN is typically 20 to 30% too narrow, by our tests."], "caution": "Some of these results are doubtful; see the notes after them.", "values": {"formation_energy_with_its_atom_put_in_its_element_eV": 10.67, "the_same_with_no_atom_moved_eV": 11.81, "element_as": "α-rhombohedral B (space group R-3m)", "change_of_net_moment_muB": 1.0}, "structure": {"cell": {"a": 4.915, "c": 47.997}, "sites": [["Sr", "6b", 0, 0, 0], ["Al", "12c", 0, 0, 0.215], ["B", "12c", 0, 0, 0.1327], ["O", "6a", 0, 0, 0.25], ["O", "36f", 0.0293, 0.4229, 0.0327]], "relaxed_in": "r²SCAN", "starting_structure": "a measured one from the Crystallography Open Database"}, "ground_state": {"method": "r²SCAN", "program": "dft", "energy_above_hull_meV_per_atom": 22, "magnetic_order": "none"}, "notes_on_the_results": {"notes": ["Relaxing moves the nearest atoms: 3 O by between 0.55 Å inwards and 0.33 Å outwards. That counts only the distance from the site, and the whole move is up to 1.06 Å. The distances that shorten by 0.4 Å or more, to under 3.6 Å, are 1 O–Sr from 3.31 to 2.60 Å, 1 O–O from 2.37 to 1.42 Å, 1 Al–O from 3.46 to 2.98 Å, 1 Al–O from 4.05 to 3.01 Å, 1 B–O from 3.58 to 3.06 Å, 1 O–O from 3.73 to 3.30 Å and 1 more, which may include new bonds.", "The crystal's gap in r²SCAN is 5.31 eV, and the vacancy leaves 1.0 electrons in it, about 0.3 eV above the valence band, and 1.0 electrons in it, about 0.7 eV above the valence band, and 1.0 empty states in it, about 1.7 eV above the valence band. Further filled levels lie up to about 0.2 eV above the valence band.", "Many real oxides, nitrides and halides trap a hole on one or two anions beside a cation's vacancy, and a functional without exact exchange tends to spread it. So such a vacancy's empty levels may lie much deeper in the gap, and nothing here shows that it is a shallow acceptor.", "A learned potential (PET-OMat) gave DFT its first guess. It also pushed the atoms around this vacancy to look for other minima, and the lowest that it reached in that way led DFT to a higher form. Two further starting structures for DFT had a new bond between two of the vacancy's anions, or one anion moved into the empty site. One of the first kind gave the lowest form. Also relaxed: the same site from a pushed guess, 0.57 eV higher (its largest move is O's 1.50 Å, its shortest new contact is O–O at 1.33 Å and its highest filled level lies about 0.6 eV above the valence band); the same site from its first guess, 0.65 eV higher (its largest move is O's 0.51 Å and its shortest new contact is O–Sr at 2.74 Å)."]}, "run_times": {"this_property": ["The learned potential PET-OMat, relaxations of a supercell with a vacancy (95 atoms, 1 defect position): 3.2 min on 16 vCPUs (AMD EPYC).", "r²SCAN relaxation in a fixed cell, 13 runs (4 k-points): from 11 s (95 atoms, 6 steps) to 2.2 min (95 atoms, spin-polarised, 10 steps) on 16 vCPUs, summing to 8.9 min.", "r²SCAN single point, 13 runs (95 atoms, spin-polarised): from 14 s (4 k-points) to 2.5 min (16 k-points) on 16 vCPUs, summing to 9.9 min.", "r²SCAN single point, 2 runs (24 atoms): 7 s (16 k-points) and 15 s (64 k-points) on 4 vCPUs (Intel Xeon).", "Together these used 5.9 vCPU-hours.", "Its runs, timed or not, include those on the perfect crystal, but not any shared ones behind its element's energy."]}}